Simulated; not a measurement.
{"material": "amorphous Zr₀.₉La₀.₁O₁.₆₇N₀.₁₉ on GaN", "family": "amorphous insulators on GaN and silicon carbide", "design": {"channel": "GaN", "host": "Zr", "guest": "La", "share": 0.1, "nitrogen": 0.1}, "what": "one periodic stack of amorphous Zr₀.₉La₀.₁O₁.₆₇N₀.₁₉ and GaN(0001), with two interfaces", "formula": "Ga120La4Zr33H18N128O69", "method": "Quenched from the melt with the learned potential PET-MAD, and partly relaxed in r²SCAN with the channel's inner planes held. The barriers use this stack's line-up, HSE06 edges for the channel, and dielectric-dependent PBE0 edges for the vibrating glass. The channel is two mirrored halves, whose backs are capped with hydrogen and face each other across a gap.", "check_against_measurements": {"summary": "Barriers for holes were compared with 18 photoemission values from three groups, mostly of simple oxides on GaN. A change of insulator within one group's values was 0.63 eV off, against 1.03 eV for predicting no change, but among the metal oxides alone it was hardly better than predicting no change. Barriers for electrons failed the same check (1.6 eV off, no better than no change), and oxynitrides, the interface's own dipole and the other properties are unchecked.", "properties": {"barrier for holes": {"bar": "missed, with an error in a change of 0.63 eV, where 0.5 was allowed and predicting no change gives 1.03", "least_change_taken_as_resolved": "0.65 eV"}}, "failed": {"barrier for electrons": "an error in a change of 1.63 eV, against a bar of 0.50 and 1.60 for predicting no change"}}, "known_limit": "Against 12 measured cases on GaN and SiC, ten of this method's conduction edges were within about 0.8 eV, as often high as low. MgO's was about 3 eV too low, and that of an oxide of Al and Ti 1.5 eV too high. So a change in the barrier for electrons between insulators was no better than predicting none.", "caveats": ["By our own rule, a cell is partly crystallised if its cations' strongest Bragg peak is over half a perfect crystal's. Glassy ones have 0.15 to 0.4 of it, and some lie between.", "The hybrid's gaps of these glasses can miss those of real films by about 2 eV either way. Silica's is 9.9 eV against a measured 8.9 (Afanas'ev and Stesmans, 2000), and MgO's barriers on GaN are 2.3 eV for holes and 0.1 for electrons, against a measured 1.2 and 2.8 (Supardan and colleagues, 2019)."], "against_photoemission": "This very pair wasn't compared. In the check's ZrO₂ on GaN, the insulator's conduction edge over the channel's valence edge is 0.32 eV below one group's measured value, and the barrier for holes is 0.75 eV above one group's measured value. Nitrogen moves the valence edge, and this design may miss by another amount.", "quench_ps": 13.8, "partly_crystallised": false, "strongest_bragg_peak_of_the_cations": 0.317, "barriers_ev": {"electrons": 1.461, "holes": 0.29}, "r2scan_gap_at_one_k_point_ev": 1.717, "largest_force_left_ev_angstrom": 0.125, "structure_from_learned_potential": {"lattice_angstrom": [[9.567, 5.524, 0.0], [-9.567, 5.524, 0.0], [0.0, 0.0, 44.674]], "sites_fractional": [["Ga", 0.9961, 0.5036, 0.6308], ["Ga", 0.1676, 0.8374, 0.6185], ["Ga", 0.9993, 0.0031, 0.6273], ["Ga", 0.1659, 0.3401, 0.6269], ["Ga", 0.3384, 0.6716, 0.6283], ["Ga", 0.3327, 0.1762, 0.6287], ["Ga", 0.5011, 0.5017, 0.6276], ["Ga", 0.6673, 0.8342, 0.6242], ["Ga", 0.5028, 0.0035, 0.6287], ["Ga", 0.6682, 0.3372, 0.6296], ["Ga", 0.8323, 0.6671, 0.628], ["Ga", 0.8322, 0.1696, 0.6261], ["N", 0.168, 0.6686, 0.6144], ["N", 0.3355, 0.007, 0.6143], ["N", 0.1644, 0.1707, 0.6137], ["N", 0.3344, 0.5046, 0.6131], ["N", 0.5004, 0.8377, 0.6129], ["N", 0.5011, 0.3351, 0.6137], ["N", 0.6679, 0.6667, 0.6127], ["N", 0.8348, 0.003, 0.6126], ["N", 0.6643, 0.1695, 0.6136], ["N", 0.8331, 0.503, 0.6136], ["N", 0.9986, 0.8351, 0.6129], ["N", 0.9995, 0.3402, 0.6132], ["Ga", 0.1664, 0.6636, 0.5694], ["Ga", 0.3365, 0.0037, 0.5692], ["Ga", 0.1667, 0.1676, 0.5699], ["Ga", 0.3338, 0.5004, 0.5697], ["Ga", 0.4995, 0.8338, 0.5695], ["Ga", 0.501, 0.3339, 0.5702], ["Ga", 0.6665, 0.6656, 0.5694], ["Ga", 0.8338, 0.001, 0.5692], ["Ga", 0.6664, 0.1677, 0.57], ["Ga", 0.8332, 0.4997, 0.5703], ["Ga", 0.9972, 0.833, 0.5686], ["Ga", 0.0001, 0.3346, 0.5699], ["N", 0.0, 0.5, 0.5556], ["N", 0.1667, 0.8333, 0.5556], ["N", 0.0, 0.0, 0.5556], ["N", 0.1667, 0.3333, 0.5556], ["N", 0.3333, 0.6667, 0.5556], ["N", 0.3333, 0.1667, 0.5556], ["N", 0.5, 0.5, 0.5556], ["N", 0.6667, 0.8333, 0.5556], ["N", 0.5, 0.0, 0.5556], ["N", 0.6667, 0.3333, 0.5556], ["N", 0.8333, 0.6667, 0.5556], ["N", 0.8333, 0.1667, 0.5556], ["Ga", 0.0, 0.5, 0.5118], ["Ga", 0.1667, 0.8333, 0.5118], ["Ga", 0.0, 0.0, 0.5118], ["Ga", 0.1667, 0.3333, 0.5118], ["Ga", 0.3333, 0.6667, 0.5118], ["Ga", 0.3333, 0.1667, 0.5118], ["Ga", 0.5, 0.5, 0.5118], ["Ga", 0.6667, 0.8333, 0.5118], ["Ga", 0.5, 0.0, 0.5118], ["Ga", 0.6667, 0.3333, 0.5118], ["Ga", 0.8333, 0.6667, 0.5118], ["Ga", 0.8333, 0.1667, 0.5118], ["N", 0.1667, 0.6667, 0.4974], ["N", 0.3333, 1.0, 0.4974], ["N", 0.1667, 0.1667, 0.4974], ["N", 0.3333, 0.5, 0.4974], ["N", 0.5, 0.8333, 0.4974], ["N", 0.5, 0.3333, 0.4974], ["N", 0.6667, 0.6667, 0.4974], ["N", 0.8333, 1.0, 0.4974], ["N", 0.6667, 0.1667, 0.4974], ["N", 0.8333, 0.5, 0.4974], ["N", 0.0, 0.8333, 0.4974], ["N", 1.0, 0.3333, 0.4974], ["Ga", 0.1667, 0.6667, 0.4536], ["Ga", 0.3333, 1.0, 0.4536], ["Ga", 0.1667, 0.1667, 0.4536], ["Ga", 0.3333, 0.5, 0.4536], ["Ga", 0.5, 0.8333, 0.4536], ["Ga", 0.5, 0.3333, 0.4536], ["Ga", 0.6667, 0.6667, 0.4536], ["Ga", 0.8333, 1.0, 0.4536], ["Ga", 0.6667, 0.1667, 0.4536], ["Ga", 0.8333, 0.5, 0.4536], ["Ga", 0.0, 0.8333, 0.4536], ["Ga", 1.0, 0.3333, 0.4536], ["N", 0.0, 0.5, 0.4393], ["N", 0.1667, 0.8333, 0.4393], ["N", 0.0, 0.0, 0.4393], ["N", 0.1667, 0.3333, 0.4393], ["N", 0.3333, 0.6667, 0.4393], ["N", 0.3333, 0.1667, 0.4393], ["N", 0.5, 0.5, 0.4393], ["N", 0.6667, 0.8333, 0.4393], ["N", 0.5, 0.0, 0.4393], ["N", 0.6667, 0.3333, 0.4393], ["N", 0.8333, 0.6667, 0.4393], ["N", 0.8333, 0.1667, 0.4393], ["Ga", 0.0, 0.5, 0.3955], ["Ga", 0.1667, 0.8333, 0.3955], ["Ga", 0.0, 0.0, 0.3955], ["Ga", 0.1667, 0.3333, 0.3955], ["Ga", 0.3333, 0.6667, 0.3955], ["Ga", 0.3333, 0.1667, 0.3955], ["Ga", 0.5, 0.5, 0.3955], ["Ga", 0.6667, 0.8333, 0.3955], ["Ga", 0.5, 0.0, 0.3955], ["Ga", 0.6667, 0.3333, 0.3955], ["Ga", 0.8333, 0.6667, 0.3955], ["Ga", 0.8333, 0.1667, 0.3955], ["N", 0.1667, 0.6667, 0.3812], ["N", 0.3333, 1.0, 0.3812], ["N", 0.1667, 0.1667, 0.3812], ["N", 0.3333, 0.5, 0.3812], ["N", 0.5, 0.8333, 0.3812], ["N", 0.5, 0.3333, 0.3812], ["N", 0.6667, 0.6667, 0.3812], ["N", 0.8333, 1.0, 0.3812], ["N", 0.6667, 0.1667, 0.3812], ["N", 0.8333, 0.5, 0.3812], ["N", 0.0, 0.8333, 0.3812], ["N", 1.0, 0.3333, 0.3812], ["H", 0.3333, 1.0, 0.3583], ["H", 0.1667, 0.1667, 0.3583], ["H", 0.3333, 0.5, 0.3583], ["H", 0.5, 0.8333, 0.3583], ["H", 0.6667, 0.6667, 0.3583], ["H", 0.6667, 0.1667, 0.3583], ["H", 0.8333, 0.5, 0.3583], ["H", 0.0, 0.8333, 0.3583], ["H", 1.0, 0.3333, 0.3583], ["Ga", 0.9951, 0.4966, 0.9987], ["Ga", 0.1651, 0.8265, 0.9965], ["Ga", 0.0076, 0.0016, 0.0005], ["Ga", 0.1635, 0.3324, 0.0017], ["Ga", 0.335, 0.6632, 0.0011], ["Ga", 0.3358, 0.1627, 0.9996], ["Ga", 0.4995, 0.4941, 0.0015], ["Ga", 0.6694, 0.8316, 0.0014], ["Ga", 0.4991, 0.9936, 0.0011], ["Ga", 0.6659, 0.3256, 0.0027], ["Ga", 0.829, 0.6621, 0.9989], ["Ga", 0.8332, 0.1593, 0.0012], ["N", 0.1647, 0.6613, 0.0128], ["N", 0.3299, 0.9927, 0.0135], ["N", 0.1722, 0.1684, 0.0142], ["N", 0.3326, 0.4968, 0.0154], ["N", 0.501, 0.8296, 0.0151], ["N", 0.4998, 0.3267, 0.0151], ["N", 0.6652, 0.6633, 0.0145], ["N", 0.8385, 0.9964, 0.0152], ["N", 0.6666, 0.1589, 0.0151], ["N", 0.8315, 0.4971, 0.0144], ["N", 0.9999, 0.8292, 0.0124], ["N", 0.9953, 0.3315, 0.0147], ["Ga", 0.1661, 0.6662, 0.0573], ["Ga", 0.3323, 0.9985, 0.0576], ["Ga", 0.1678, 0.1671, 0.0582], ["Ga", 0.3334, 0.4999, 0.0586], ["Ga", 0.5002, 0.8329, 0.0586], ["Ga", 0.4995, 0.3322, 0.0586], ["Ga", 0.6669, 0.6663, 0.0582], ["Ga", 0.8343, 0.9997, 0.0586], ["Ga", 0.6668, 0.1654, 0.0587], ["Ga", 0.8338, 0.5002, 0.0581], ["Ga", 0.0003, 0.8325, 0.0572], ["Ga", 0.9993, 0.3337, 0.0582], ["N", 0.0, 0.5, 0.0725], ["N", 0.1667, 0.8333, 0.0725], ["N", 0.0, 0.0, 0.0725], ["N", 0.1667, 0.3333, 0.0725], ["N", 0.3333, 0.6667, 0.0725], ["N", 0.3333, 0.1667, 0.0725], ["N", 0.5, 0.5, 0.0725], ["N", 0.6667, 0.8333, 0.0725], ["N", 0.5, 0.0, 0.0725], ["N", 0.6667, 0.3333, 0.0725], ["N", 0.8333, 0.6667, 0.0725], ["N", 0.8333, 0.1667, 0.0725], ["Ga", 0.0, 0.5, 0.1163], ["Ga", 0.1667, 0.8333, 0.1163], ["Ga", 0.0, 0.0, 0.1163], ["Ga", 0.1667, 0.3333, 0.1163], ["Ga", 0.3333, 0.6667, 0.1163], ["Ga", 0.3333, 0.1667, 0.1163], ["Ga", 0.5, 0.5, 0.1163], ["Ga", 0.6667, 0.8333, 0.1163], ["Ga", 0.5, 0.0, 0.1163], ["Ga", 0.6667, 0.3333, 0.1163], ["Ga", 0.8333, 0.6667, 0.1163], ["Ga", 0.8333, 0.1667, 0.1163], ["N", 0.1667, 0.6667, 0.1306], ["N", 0.3333, 1.0, 0.1306], ["N", 0.1667, 0.1667, 0.1306], ["N", 0.3333, 0.5, 0.1306], ["N", 0.5, 0.8333, 0.1306], ["N", 0.5, 0.3333, 0.1306], ["N", 0.6667, 0.6667, 0.1306], ["N", 0.8333, 1.0, 0.1306], ["N", 0.6667, 0.1667, 0.1306], ["N", 0.8333, 0.5, 0.1306], ["N", 0.0, 0.8333, 0.1306], ["N", 1.0, 0.3333, 0.1306], ["Ga", 0.1667, 0.6667, 0.1744], ["Ga", 0.3333, 1.0, 0.1744], ["Ga", 0.1667, 0.1667, 0.1744], ["Ga", 0.3333, 0.5, 0.1744], ["Ga", 0.5, 0.8333, 0.1744], ["Ga", 0.5, 0.3333, 0.1744], ["Ga", 0.6667, 0.6667, 0.1744], ["Ga", 0.8333, 1.0, 0.1744], ["Ga", 0.6667, 0.1667, 0.1744], ["Ga", 0.8333, 0.5, 0.1744], ["Ga", 0.0, 0.8333, 0.1744], ["Ga", 1.0, 0.3333, 0.1744], ["N", 0.0, 0.5, 0.1887], ["N", 0.1667, 0.8333, 0.1887], ["N", 0.0, 0.0, 0.1887], ["N", 0.1667, 0.3333, 0.1887], ["N", 0.3333, 0.6667, 0.1887], ["N", 0.3333, 0.1667, 0.1887], ["N", 0.5, 0.5, 0.1887], ["N", 0.6667, 0.8333, 0.1887], ["N", 0.5, 0.0, 0.1887], ["N", 0.6667, 0.3333, 0.1887], ["N", 0.8333, 0.6667, 0.1887], ["N", 0.8333, 0.1667, 0.1887], ["Ga", 0.0, 0.5, 0.2325], ["Ga", 0.1667, 0.8333, 0.2325], ["Ga", 0.0, 0.0, 0.2325], ["Ga", 0.1667, 0.3333, 0.2325], ["Ga", 0.3333, 0.6667, 0.2325], ["Ga", 0.3333, 0.1667, 0.2325], ["Ga", 0.5, 0.5, 0.2325], ["Ga", 0.6667, 0.8333, 0.2325], ["Ga", 0.5, 0.0, 0.2325], ["Ga", 0.6667, 0.3333, 0.2325], ["Ga", 0.8333, 0.6667, 0.2325], ["Ga", 0.8333, 0.1667, 0.2325], ["N", 0.1667, 0.6667, 0.2469], ["N", 0.3333, 1.0, 0.2469], ["N", 0.1667, 0.1667, 0.2469], ["N", 0.3333, 0.5, 0.2469], ["N", 0.5, 0.8333, 0.2469], ["N", 0.5, 0.3333, 0.2469], ["N", 0.6667, 0.6667, 0.2469], ["N", 0.8333, 1.0, 0.2469], ["N", 0.6667, 0.1667, 0.2469], ["N", 0.8333, 0.5, 0.2469], ["N", 0.0, 0.8333, 0.2469], ["N", 1.0, 0.3333, 0.2469], ["H", 0.3333, 1.0, 0.2697], ["H", 0.1667, 0.1667, 0.2697], ["H", 0.3333, 0.5, 0.2697], ["H", 0.5, 0.8333, 0.2697], ["H", 0.6667, 0.6667, 0.2697], ["H", 0.6667, 0.1667, 0.2697], ["H", 0.8333, 0.5, 0.2697], ["H", 0.0, 0.8333, 0.2697], ["H", 1.0, 0.3333, 0.2697], ["O", 0.505, 0.9862, 0.9593], ["O", 0.0518, 0.878, 0.8387], ["Zr", 0.514, 0.1465, 0.9322], ["La", 0.1797, 0.7696, 0.6989], ["O", 0.0459, 0.3171, 0.7672], ["N", 0.1908, 0.6378, 0.7827], ["Zr", 0.6923, 0.3546, 0.7675], ["Zr", 0.0278, 0.5012, 0.7546], ["Zr", 0.3453, 0.6382, 0.8155], ["Zr", 0.3429, 0.5063, 0.6933], ["Zr", 0.1225, 0.0746, 0.8222], ["O", 0.0007, 0.9387, 0.9053], ["Zr", 0.5571, 0.5332, 0.7451], ["O", 0.4016, 0.8631, 0.7253], ["O", 0.3035, 0.1963, 0.7964], ["N", 0.9246, 0.1493, 0.9029], ["O", 0.9632, 0.4877, 0.9558], ["O", 0.7737, 0.9396, 0.8443], ["O", 0.1548, 0.8012, 0.9553], ["O", 0.1477, 0.4887, 0.9118], ["O", 0.4334, 0.0866, 0.8429], ["Zr", 0.1387, 0.6772, 0.9221], ["O", 0.2673, 0.7946, 0.8309], ["O", 0.3989, 0.5484, 0.7733], ["La", 0.3781, 0.0047, 0.7919], ["Zr", 0.9053, 0.08, 0.7515], ["Zr", 0.9457, 0.7917, 0.7584], ["O", 0.149, 0.3561, 0.9611], ["O", 0.9031, 0.6036, 0.8448], ["O", 0.0286, 0.445, 0.8454], ["O", 0.756, 0.6781, 0.7268], ["N", 0.9864, 0.5158, 0.6727], ["O", 0.795, 0.6267, 0.9586], ["Zr", 0.5452, 0.8589, 0.6956], ["Zr", 0.9752, 0.3164, 0.9325], ["Zr", 0.6848, 0.8964, 0.8044], ["O", 0.1289, 0.8677, 0.7836], ["O", 0.3174, 0.1835, 0.6693], ["O", 0.5735, 0.686, 0.8209], ["Zr", 0.8152, 0.8341, 0.6952], ["O", 0.7943, 0.1046, 0.787], ["La", 0.4834, 0.1612, 0.7044], ["O", 0.6622, 0.3722, 0.8443], ["O", 0.8538, 0.1471, 0.96], ["O", 0.4817, 0.8304, 0.7875], ["O", 0.2659, 0.2907, 0.9129], ["O", 0.9679, 0.9441, 0.7263], ["N", 0.2397, 0.0009, 0.7152], ["Zr", 0.5164, 0.8317, 0.933], ["O", 0.2503, 0.1846, 0.8565], ["O", 0.4965, 0.992, 0.6701], ["O", 0.7883, 0.2173, 0.8452], ["Zr", 0.95, 0.2926, 0.8105], ["O", 0.5489, 0.1582, 0.7601], ["O", 0.8574, 0.3573, 0.7241], ["O", 0.9214, 0.5987, 0.903], ["O", 0.1627, 0.3635, 0.6684], ["O", 0.359, 0.6657, 0.9594], ["Zr", 0.7711, 0.4723, 0.9343], ["O", 0.0382, 0.0313, 0.9588], ["Zr", 0.2442, 0.3217, 0.7751], ["N", 0.9865, 0.6525, 0.7323], ["O", 0.0315, 0.1993, 0.716], ["N", 0.4953, 0.6711, 0.7198], ["Zr", 0.8202, 0.5139, 0.6981], ["Zr", 0.3649, 0.9114, 0.8703], ["Zr", 0.8501, 0.4132, 0.8645], ["O", 0.3478, 0.3676, 0.7299], ["O", 0.837, 0.6792, 0.6699], ["O", 0.0668, 0.1024, 0.7767], ["O", 0.7341, 0.9557, 0.7173], ["Zr", 0.4637, 0.2697, 0.8664], ["Zr", 0.3626, 0.6939, 0.7509], ["O", 0.0227, 0.1751, 0.8334], ["O", 0.481, 0.5005, 0.6678], ["O", 0.1954, 0.5485, 0.7223], ["O", 0.5746, 0.0452, 0.9018], ["Zr", 0.9536, 0.7766, 0.8768], ["O", 0.4694, 0.4623, 0.9616], ["O", 0.1493, 0.7952, 0.8849], ["O", 0.4757, 0.6365, 0.9102], ["O", 0.4899, 0.4573, 0.8548], ["O", 0.684, 0.856, 0.9601], ["N", 0.6029, 0.4638, 0.7839], ["O", 0.3491, 0.605, 0.858], ["O", 0.8278, 0.3348, 0.9066], ["Zr", 0.151, 0.1031, 0.6993], ["O", 0.8367, 0.1787, 0.6667], ["O", 0.9956, 0.9776, 0.6685], ["O", 0.2207, 0.4156, 0.8126], ["O", 0.689, 0.8798, 0.9031], ["O", 0.7425, 0.6888, 0.8668], ["Zr", 0.6836, 0.5545, 0.8267], ["O", 0.6594, 0.2982, 0.961], ["Zr", 0.8632, 0.9877, 0.9332], ["Zr", 0.5672, 0.7125, 0.8691], ["Zr", 0.3361, 0.4807, 0.9377], ["O", 0.3455, 0.7948, 0.9092], ["O", 0.6711, 0.829, 0.6652], ["Zr", 0.1951, 0.0938, 0.9246], ["O", 0.3556, 0.6871, 0.6698], ["O", 0.5852, 0.3339, 0.9064], ["O", 0.6351, 0.405, 0.7269], ["O", 0.8021, 0.8742, 0.7739], ["O", 0.3478, 0.0767, 0.9006], ["O", 0.8651, 0.6808, 0.7952], ["O", 0.528, 0.879, 0.8559], ["La", 0.1917, 0.3636, 0.8665], ["Zr", 0.9735, 0.3257, 0.6909], ["N", 0.8846, 0.427, 0.7897], ["Zr", 0.0616, 0.6972, 0.8129], ["Zr", 0.7424, 0.0598, 0.8746], ["O", 0.6708, 0.3503, 0.6705], ["O", 0.3422, 0.1373, 0.9574]]}, "structure_after_r2scan": {"lattice_angstrom": [[9.567, 5.524, 0.0], [-9.567, 5.524, 0.0], [0.0, 0.0, 44.674]], "sites_fractional": [["Ga", 0.996, 0.5045, 0.6314], ["Ga", 0.1674, 0.8382, 0.6188], ["Ga", 0.9991, 0.004, 0.6274], ["Ga", 0.1659, 0.3414, 0.6275], ["Ga", 0.3387, 0.6726, 0.6289], ["Ga", 0.3324, 0.1772, 0.629], ["Ga", 0.5007, 0.5023, 0.6281], ["Ga", 0.6674, 0.8352, 0.6248], ["Ga", 0.5031, 0.0045, 0.6291], ["Ga", 0.6683, 0.3383, 0.63], ["Ga", 0.8319, 0.6676, 0.6284], ["Ga", 0.8326, 0.1705, 0.6268], ["N", 0.1684, 0.6698, 0.6145], ["N", 0.3354, 0.0078, 0.6145], ["N", 0.1643, 0.1718, 0.6138], ["N", 0.3344, 0.5056, 0.6133], ["N", 0.5006, 0.8386, 0.6131], ["N", 0.5011, 0.3361, 0.6139], ["N", 0.6677, 0.6677, 0.6129], ["N", 0.8347, 0.004, 0.6127], ["N", 0.665, 0.1706, 0.6139], ["N", 0.8331, 0.5039, 0.6137], ["N", 0.9985, 0.8359, 0.613], ["N", 0.9996, 0.3409, 0.6134], ["Ga", 0.1664, 0.6636, 0.5698], ["Ga", 0.3367, 0.0039, 0.5695], ["Ga", 0.1666, 0.1679, 0.5702], ["Ga", 0.3337, 0.5005, 0.5701], ["Ga", 0.4996, 0.8339, 0.5698], ["Ga", 0.5011, 0.3342, 0.5705], ["Ga", 0.6664, 0.6657, 0.5697], ["Ga", 0.8337, 0.0012, 0.5695], ["Ga", 0.6666, 0.1679, 0.5704], ["Ga", 0.8331, 0.4998, 0.5706], ["Ga", 0.997, 0.8331, 0.5689], ["Ga", 0.0001, 0.3346, 0.5703], ["N", 0.0, 0.5, 0.5556], ["N", 0.1667, 0.8333, 0.5556], ["N", 0.0, 0.0, 0.5556], ["N", 0.1667, 0.3333, 0.5556], ["N", 0.3333, 0.6667, 0.5556], ["N", 0.3333, 0.1667, 0.5556], ["N", 0.5, 0.5, 0.5556], ["N", 0.6667, 0.8333, 0.5556], ["N", 0.5, 0.0, 0.5556], ["N", 0.6667, 0.3333, 0.5556], ["N", 0.8333, 0.6667, 0.5556], ["N", 0.8333, 0.1667, 0.5556], ["Ga", 0.0, 0.5, 0.5118], ["Ga", 0.1667, 0.8333, 0.5118], ["Ga", 0.0, 0.0, 0.5118], ["Ga", 0.1667, 0.3333, 0.5118], ["Ga", 0.3333, 0.6667, 0.5118], ["Ga", 0.3333, 0.1667, 0.5118], ["Ga", 0.5, 0.5, 0.5118], ["Ga", 0.6667, 0.8333, 0.5118], ["Ga", 0.5, 0.0, 0.5118], ["Ga", 0.6667, 0.3333, 0.5118], ["Ga", 0.8333, 0.6667, 0.5118], ["Ga", 0.8333, 0.1667, 0.5118], ["N", 0.1667, 0.6667, 0.4974], ["N", 0.3333, 1.0, 0.4974], ["N", 0.1667, 0.1667, 0.4974], ["N", 0.3333, 0.5, 0.4974], ["N", 0.5, 0.8333, 0.4974], ["N", 0.5, 0.3333, 0.4974], ["N", 0.6667, 0.6667, 0.4974], ["N", 0.8333, 1.0, 0.4974], ["N", 0.6667, 0.1667, 0.4974], ["N", 0.8333, 0.5, 0.4974], ["N", 0.0, 0.8333, 0.4974], ["N", 1.0, 0.3333, 0.4974], ["Ga", 0.1667, 0.6667, 0.4536], ["Ga", 0.3333, 1.0, 0.4536], ["Ga", 0.1667, 0.1667, 0.4536], ["Ga", 0.3333, 0.5, 0.4536], ["Ga", 0.5, 0.8333, 0.4536], ["Ga", 0.5, 0.3333, 0.4536], ["Ga", 0.6667, 0.6667, 0.4536], ["Ga", 0.8333, 1.0, 0.4536], ["Ga", 0.6667, 0.1667, 0.4536], ["Ga", 0.8333, 0.5, 0.4536], ["Ga", 0.0, 0.8333, 0.4536], ["Ga", 1.0, 0.3333, 0.4536], ["N", 0.0, 0.5, 0.4393], ["N", 0.1667, 0.8333, 0.4393], ["N", 0.0, 0.0, 0.4393], ["N", 0.1667, 0.3333, 0.4393], ["N", 0.3333, 0.6667, 0.4393], ["N", 0.3333, 0.1667, 0.4393], ["N", 0.5, 0.5, 0.4393], ["N", 0.6667, 0.8333, 0.4393], ["N", 0.5, 0.0, 0.4393], ["N", 0.6667, 0.3333, 0.4393], ["N", 0.8333, 0.6667, 0.4393], ["N", 0.8333, 0.1667, 0.4393], ["Ga", 0.0, 0.5, 0.3955], ["Ga", 0.1667, 0.8333, 0.3955], ["Ga", 0.0, 0.0, 0.3955], ["Ga", 0.1667, 0.3333, 0.3955], ["Ga", 0.3333, 0.6667, 0.3955], ["Ga", 0.3333, 0.1667, 0.3955], ["Ga", 0.5, 0.5, 0.3955], ["Ga", 0.6667, 0.8333, 0.3955], ["Ga", 0.5, 0.0, 0.3955], ["Ga", 0.6667, 0.3333, 0.3955], ["Ga", 0.8333, 0.6667, 0.3955], ["Ga", 0.8333, 0.1667, 0.3955], ["N", 0.1667, 0.6667, 0.3812], ["N", 0.3333, 1.0, 0.3812], ["N", 0.1667, 0.1667, 0.3812], ["N", 0.3333, 0.5, 0.3812], ["N", 0.5, 0.8333, 0.3812], ["N", 0.5, 0.3333, 0.3812], ["N", 0.6667, 0.6667, 0.3812], ["N", 0.8333, 1.0, 0.3812], ["N", 0.6667, 0.1667, 0.3812], ["N", 0.8333, 0.5, 0.3812], ["N", 0.0, 0.8333, 0.3812], ["N", 1.0, 0.3333, 0.3812], ["H", 0.3333, 1.0, 0.3583], ["H", 0.1667, 0.1667, 0.3583], ["H", 0.3333, 0.5, 0.3583], ["H", 0.5, 0.8333, 0.3583], ["H", 0.6667, 0.6667, 0.3583], ["H", 0.6667, 0.1667, 0.3583], ["H", 0.8333, 0.5, 0.3583], ["H", 0.0, 0.8333, 0.3583], ["H", 1.0, 0.3333, 0.3583], ["Ga", 0.995, 0.4958, 0.9985], ["Ga", 0.1651, 0.8256, 0.9967], ["Ga", 0.0079, 0.0016, 0.0003], ["Ga", 0.1639, 0.3326, 0.0017], ["Ga", 0.3353, 0.663, 0.001], ["Ga", 0.3356, 0.1624, 0.9992], ["Ga", 0.499, 0.4935, 0.0016], ["Ga", 0.6696, 0.8317, 0.0014], ["Ga", 0.4992, 0.9936, 0.0011], ["Ga", 0.6662, 0.3256, 0.0024], ["Ga", 0.8288, 0.6612, 0.999], ["Ga", 0.834, 0.1593, 0.001], ["N", 0.1648, 0.6606, 0.0131], ["N", 0.3299, 0.9926, 0.0136], ["N", 0.1725, 0.1683, 0.0143], ["N", 0.3329, 0.4969, 0.0157], ["N", 0.5013, 0.8297, 0.0152], ["N", 0.4999, 0.3261, 0.0151], ["N", 0.6651, 0.663, 0.0146], ["N", 0.8391, 0.9963, 0.0152], ["N", 0.6672, 0.1589, 0.0151], ["N", 0.8317, 0.4965, 0.0146], ["N", 0.9999, 0.8289, 0.0125], ["N", 0.9956, 0.3313, 0.0148], ["Ga", 0.1661, 0.6659, 0.0572], ["Ga", 0.3322, 0.9986, 0.0575], ["Ga", 0.1679, 0.1672, 0.058], ["Ga", 0.3333, 0.5, 0.0586], ["Ga", 0.5001, 0.8329, 0.0585], ["Ga", 0.4994, 0.332, 0.0584], ["Ga", 0.6668, 0.6663, 0.0581], ["Ga", 0.8344, 0.9997, 0.0584], ["Ga", 0.6669, 0.1654, 0.0585], ["Ga", 0.8338, 0.5001, 0.058], ["Ga", 0.0002, 0.8324, 0.057], ["Ga", 0.9992, 0.3338, 0.0581], ["N", 0.0, 0.5, 0.0725], ["N", 0.1667, 0.8333, 0.0725], ["N", 0.0, 0.0, 0.0725], ["N", 0.1667, 0.3333, 0.0725], ["N", 0.3333, 0.6667, 0.0725], ["N", 0.3333, 0.1667, 0.0725], ["N", 0.5, 0.5, 0.0725], ["N", 0.6667, 0.8333, 0.0725], ["N", 0.5, 0.0, 0.0725], ["N", 0.6667, 0.3333, 0.0725], ["N", 0.8333, 0.6667, 0.0725], ["N", 0.8333, 0.1667, 0.0725], ["Ga", 0.0, 0.5, 0.1163], ["Ga", 0.1667, 0.8333, 0.1163], ["Ga", 0.0, 0.0, 0.1163], ["Ga", 0.1667, 0.3333, 0.1163], ["Ga", 0.3333, 0.6667, 0.1163], ["Ga", 0.3333, 0.1667, 0.1163], ["Ga", 0.5, 0.5, 0.1163], ["Ga", 0.6667, 0.8333, 0.1163], ["Ga", 0.5, 0.0, 0.1163], ["Ga", 0.6667, 0.3333, 0.1163], ["Ga", 0.8333, 0.6667, 0.1163], ["Ga", 0.8333, 0.1667, 0.1163], ["N", 0.1667, 0.6667, 0.1306], ["N", 0.3333, 1.0, 0.1306], ["N", 0.1667, 0.1667, 0.1306], ["N", 0.3333, 0.5, 0.1306], ["N", 0.5, 0.8333, 0.1306], ["N", 0.5, 0.3333, 0.1306], ["N", 0.6667, 0.6667, 0.1306], ["N", 0.8333, 1.0, 0.1306], ["N", 0.6667, 0.1667, 0.1306], ["N", 0.8333, 0.5, 0.1306], ["N", 0.0, 0.8333, 0.1306], ["N", 1.0, 0.3333, 0.1306], ["Ga", 0.1667, 0.6667, 0.1744], ["Ga", 0.3333, 1.0, 0.1744], ["Ga", 0.1667, 0.1667, 0.1744], ["Ga", 0.3333, 0.5, 0.1744], ["Ga", 0.5, 0.8333, 0.1744], ["Ga", 0.5, 0.3333, 0.1744], ["Ga", 0.6667, 0.6667, 0.1744], ["Ga", 0.8333, 1.0, 0.1744], ["Ga", 0.6667, 0.1667, 0.1744], ["Ga", 0.8333, 0.5, 0.1744], ["Ga", 0.0, 0.8333, 0.1744], ["Ga", 1.0, 0.3333, 0.1744], ["N", 0.0, 0.5, 0.1887], ["N", 0.1667, 0.8333, 0.1887], ["N", 0.0, 0.0, 0.1887], ["N", 0.1667, 0.3333, 0.1887], ["N", 0.3333, 0.6667, 0.1887], ["N", 0.3333, 0.1667, 0.1887], ["N", 0.5, 0.5, 0.1887], ["N", 0.6667, 0.8333, 0.1887], ["N", 0.5, 0.0, 0.1887], ["N", 0.6667, 0.3333, 0.1887], ["N", 0.8333, 0.6667, 0.1887], ["N", 0.8333, 0.1667, 0.1887], ["Ga", 0.0, 0.5, 0.2325], ["Ga", 0.1667, 0.8333, 0.2325], ["Ga", 0.0, 0.0, 0.2325], ["Ga", 0.1667, 0.3333, 0.2325], ["Ga", 0.3333, 0.6667, 0.2325], ["Ga", 0.3333, 0.1667, 0.2325], ["Ga", 0.5, 0.5, 0.2325], ["Ga", 0.6667, 0.8333, 0.2325], ["Ga", 0.5, 0.0, 0.2325], ["Ga", 0.6667, 0.3333, 0.2325], ["Ga", 0.8333, 0.6667, 0.2325], ["Ga", 0.8333, 0.1667, 0.2325], ["N", 0.1667, 0.6667, 0.2469], ["N", 0.3333, 1.0, 0.2469], ["N", 0.1667, 0.1667, 0.2469], ["N", 0.3333, 0.5, 0.2469], ["N", 0.5, 0.8333, 0.2469], ["N", 0.5, 0.3333, 0.2469], ["N", 0.6667, 0.6667, 0.2469], ["N", 0.8333, 1.0, 0.2469], ["N", 0.6667, 0.1667, 0.2469], ["N", 0.8333, 0.5, 0.2469], ["N", 0.0, 0.8333, 0.2469], ["N", 1.0, 0.3333, 0.2469], ["H", 0.3333, 1.0, 0.2697], ["H", 0.1667, 0.1667, 0.2697], ["H", 0.3333, 0.5, 0.2697], ["H", 0.5, 0.8333, 0.2697], ["H", 0.6667, 0.6667, 0.2697], ["H", 0.6667, 0.1667, 0.2697], ["H", 0.8333, 0.5, 0.2697], ["H", 0.0, 0.8333, 0.2697], ["H", 1.0, 0.3333, 0.2697], ["O", 0.5046, 0.9861, 0.9597], ["O", 0.0566, 0.8813, 0.8393], ["Zr", 0.5134, 0.1449, 0.9322], ["La", 0.1827, 0.767, 0.699], ["O", 0.0478, 0.3189, 0.769], ["N", 0.1944, 0.6423, 0.783], ["Zr", 0.6971, 0.3578, 0.7666], ["Zr", 0.0321, 0.5043, 0.7555], ["Zr", 0.352, 0.6439, 0.8161], ["Zr", 0.3445, 0.5095, 0.6939], ["Zr", 0.1266, 0.0763, 0.8215], ["O", 1.0, 0.9355, 0.9061], ["Zr", 0.5607, 0.5379, 0.7452], ["O", 0.4062, 0.8683, 0.7263], ["O", 0.308, 0.2025, 0.7969], ["N", 0.9255, 0.1475, 0.903], ["O", 0.9619, 0.4841, 0.9562], ["O", 0.7823, 0.9468, 0.8442], ["O", 0.154, 0.7962, 0.9559], ["O", 0.1491, 0.4883, 0.9121], ["O", 0.4368, 0.0858, 0.8433], ["Zr", 0.1398, 0.6756, 0.9222], ["O", 0.2696, 0.7936, 0.8319], ["O", 0.4081, 0.5565, 0.7732], ["La", 0.3843, 0.0059, 0.7919], ["Zr", 0.9087, 0.0829, 0.7518], ["Zr", 0.9536, 0.7993, 0.7585], ["O", 0.1501, 0.3574, 0.9615], ["O", 0.9083, 0.6055, 0.8449], ["O", 0.0258, 0.4388, 0.8457], ["O", 0.7603, 0.6816, 0.727], ["N", 0.9886, 0.5175, 0.6732], ["O", 0.7943, 0.6231, 0.959], ["Zr", 0.5494, 0.8656, 0.6963], ["Zr", 0.9759, 0.3146, 0.9322], ["Zr", 0.6897, 0.8973, 0.8048], ["O", 0.1352, 0.8743, 0.7842], ["O", 0.3162, 0.1877, 0.6694], ["O", 0.5797, 0.6879, 0.8215], ["Zr", 0.8154, 0.8357, 0.6955], ["O", 0.7923, 0.1039, 0.787], ["La", 0.4808, 0.1631, 0.7045], ["O", 0.6646, 0.3762, 0.8444], ["O", 0.856, 0.1473, 0.9603], ["O", 0.4866, 0.8347, 0.7883], ["O", 0.2656, 0.2908, 0.913], ["O", 0.9682, 0.9475, 0.726], ["N", 0.238, 0.0003, 0.7144], ["Zr", 0.518, 0.8326, 0.9329], ["O", 0.2513, 0.1829, 0.8568], ["O", 0.4969, 0.9958, 0.6704], ["O", 0.784, 0.2155, 0.8457], ["Zr", 0.94, 0.288, 0.8107], ["O", 0.5494, 0.1623, 0.7598], ["O", 0.8589, 0.3608, 0.7246], ["O", 0.9222, 0.5976, 0.903], ["O", 0.1638, 0.3664, 0.6687], ["O", 0.3602, 0.6662, 0.9597], ["Zr", 0.7708, 0.4706, 0.9339], ["O", 0.0395, 0.0311, 0.9589], ["Zr", 0.2474, 0.3265, 0.7756], ["N", 0.9891, 0.6544, 0.7326], ["O", 0.0354, 0.2055, 0.7168], ["N", 0.4997, 0.6769, 0.7196], ["Zr", 0.8207, 0.5177, 0.6985], ["Zr", 0.3663, 0.9105, 0.8706], ["Zr", 0.8507, 0.4141, 0.8647], ["O", 0.351, 0.3727, 0.7304], ["O", 0.8377, 0.681, 0.67], ["O", 0.0728, 0.104, 0.7758], ["O", 0.7371, 0.9604, 0.7179], ["Zr", 0.4653, 0.2713, 0.8661], ["Zr", 0.3682, 0.6983, 0.7515], ["O", 0.0314, 0.1827, 0.8312], ["O", 0.4822, 0.5036, 0.6682], ["O", 0.1996, 0.5518, 0.723], ["O", 0.5746, 0.0412, 0.9027], ["Zr", 0.9569, 0.7774, 0.8768], ["O", 0.4659, 0.4595, 0.962], ["O", 0.1517, 0.7974, 0.8858], ["O", 0.4799, 0.6375, 0.9112], ["O", 0.4925, 0.4603, 0.8564], ["O", 0.6841, 0.856, 0.9604], ["N", 0.6105, 0.4687, 0.7837], ["O", 0.3523, 0.6088, 0.8587], ["O", 0.8285, 0.3345, 0.907], ["Zr", 0.1504, 0.1051, 0.6993], ["O", 0.8403, 0.1807, 0.6672], ["O", 0.9945, 0.9802, 0.6685], ["O", 0.239, 0.4269, 0.8131], ["O", 0.6908, 0.879, 0.9033], ["O", 0.7468, 0.6911, 0.8669], ["Zr", 0.6899, 0.5588, 0.8263], ["O", 0.6578, 0.2978, 0.9611], ["Zr", 0.8642, 0.9858, 0.9329], ["Zr", 0.5691, 0.7089, 0.8699], ["Zr", 0.3358, 0.4801, 0.9373], ["O", 0.3457, 0.7928, 0.9095], ["O", 0.6728, 0.834, 0.6656], ["Zr", 0.195, 0.093, 0.924], ["O", 0.3546, 0.6899, 0.6703], ["O", 0.5863, 0.3325, 0.9064], ["O", 0.6368, 0.4091, 0.7266], ["O", 0.8086, 0.8776, 0.7744], ["O", 0.3494, 0.0768, 0.9008], ["O", 0.8734, 0.6872, 0.7954], ["O", 0.5326, 0.8782, 0.8566], ["La", 0.1956, 0.3662, 0.8654], ["Zr", 0.9754, 0.3288, 0.6915], ["N", 0.8869, 0.4305, 0.79], ["Zr", 0.0662, 0.7015, 0.8129], ["Zr", 0.7418, 0.058, 0.8747], ["O", 0.6722, 0.3526, 0.6708], ["O", 0.341, 0.1359, 0.9574]]}, "definitions": "The barrier for holes is the channel's valence edge less the insulator's, and that for electrons is the insulator's conduction edge less the channel's. By our own rule, the glass's valence edge passes over one filled level for every 20 anions, which in oxides usually puts it 0.2 to 0.7 eV under the highest, and with nitrogen can put it further. Its conduction edge passes over up to as many empty levels that are spread over fewer than ten atoms.", "run_times": ["r²SCAN and HSE06 on the channel's crystal (4 atoms): 11 s on 16 vCPUs (Intel Xeon).", "melt, quench and vibrations of the glass with PET-MAD, 6 runs (100 atoms): 1,982 to 2,131 s each on 4 vCPUs (AMD EPYC).", "r²SCAN relaxation of the glass in the DFT code, 6 runs (100 atoms): 198 to 574 s each on 16 vCPUs (AMD EPYC, Intel Xeon).", "levels of the glass in the DFT code, once with HSE06 and twice with dielectric-dependent PBE0, 6 runs (100 atoms): 245 to 696 s each on 16 vCPUs (AMD EPYC, Intel Xeon).", "melt and quench of the insulator on the channel with PET-MAD, 10 runs (282 atoms): 666 to 2,297 s each on 16 vCPUs (AMD EPYC, Intel Xeon).", "r²SCAN relaxation of the stack in the DFT code, 10 runs (372 atoms): 451 to 1,053 s each on 16 vCPUs (AMD EPYC, Intel Xeon)."]}